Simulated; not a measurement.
{"formula": "BaRhSn", "space_group": "P4/nmm", "property": "orbital make-up of the electronic states", "method": {"name": "r²SCAN, with Löwdin's projections of the states", "program": "our DFT code", "known_error": "In our tests on 61 crystals, our DFT code and VASP agreed within 0.05 eV on a centre and 1 point on a share nine times in ten, but another choice of orbitals often changes a share by 10 to 60% of itself, and typically moves a centre by 0.1 eV, or by 0.3 for an early metal's d and 0.7 for a metal's p."}, "notes": ["Our DFT code projects the states on free atoms' orbitals, made orthogonal by Löwdin's method, and our own script averages over energy, so counts and shares are approximate.", "A shell's centre is the mean energy of the middle 80% of its filled states, over all its element's atoms, and its marks are the means around their 10% and 90% points. Its count includes its share of the bonds, so a formally empty shell has one too.", "Energies are from the Fermi level, and states are counted down to −12 eV, or −17 for Ba 5p, Sn 5s and Sn 5p. A shell may have gaps between its marks, so its centre is a mean and needn't be a level. Weight in a distant band can pull a mark far out, and the centre too.", "Densities of states are of both spins, and are converged to about 5%, except beside narrow peaks and in dips. Those at the Fermi level are averaged over about 0.1 eV, so beside a steep edge they take in its tail.", "The rest of the states lies in shells that aren't named, such as most elements' outer s, or in no orbital, as between the atoms. Most metals' empty p shells aren't projected on, so their neighbours' counts and shares take in part of that weight.", "The empty d shell of Ba is projected on for the shares, and not for the counts.", "The d shell of Ba is wide enough to take in part of the neighbours' states, so its weight at the Fermi level can be too high.", "These states are calculated without spin–orbit coupling, which would split Ba 5p and Sn 5p."], "values": {"filled_shells": {"Ba 5p": {"electrons_per_atom": 6.0, "centre_eV": -14.12, "lower_mark_eV": -14.3, "upper_mark_eV": -13.9}, "Rh 4d": {"electrons_per_atom": 8.5, "centre_eV": -2.48, "lower_mark_eV": -3.8, "upper_mark_eV": -1.4}, "Sn 5s": {"electrons_per_atom": 1.6, "centre_eV": -7.69, "lower_mark_eV": -8.5, "upper_mark_eV": -4.1}, "Sn 5p": {"electrons_per_atom": 3.2, "centre_eV": -2.62, "lower_mark_eV": -4.8, "upper_mark_eV": -0.6}}, "states_at_the_fermi_level_per_eV_per_atom": 0.86, "mean_states_per_eV_per_atom_in_ranges_from_the_fermi_level": {"−1.5 to 0 eV": 0.5, "−0.3 to 0 eV": 0.66, "0 to 0.3 eV": 1.09, "0 to 1.5 eV": 0.85}, "shares_at_the_fermi_level_percent": {"Ba 5d": 36, "Rh 4d": 34, "Sn 5p": 21, "Sn 5s": 1, "the rest": 9}, "states_at_the_fermi_level_per_eV_per_atom_of_its_element": {"Ba 5d": 0.92, "Rh 4d": 0.88, "Sn 5s": 0.021, "Sn 5p": 0.54}}, "structure": {"origin_choice": 2, "cell": {"a": 4.594, "c": 8.283}, "sites": [["Ba", "2c", 0.25, 0.25, 0.3116], ["Rh", "2a", 0.75, 0.25, 0], ["Sn", "2c", 0.25, 0.25, 0.8358]], "relaxed_in": "r²SCAN", "starting_structure": "a calculated one from the Alexandria database"}, "ground_state": {"method": "r²SCAN", "program": "our DFT code", "energy_above_hull_meV_per_atom": 32, "magnetic_order": "none"}, "notes_on_the_results": {"notes": ["Within 1.5 eV of the Fermi level the density of states, per eV and atom and averaged over about 0.1 eV, is highest (1.31) at the lower end of that range. Within 1.5 eV of the Fermi level it is lowest (0.10) at −0.70 eV.", "The remaining notes are on the crystal's structure and ground state.", "The crystal lies 32 meV per atom above another structure of this formula, one from OQMD in space group P2_1/c."]}, "run_times": {"this_property": ["Our DFT code, r²SCAN single point with density of states, 2 runs (6 atoms, 320 k-points, 1,568-point k-mesh for the density of states): 66 s each on 4 vCPUs (Intel Xeon).", "Of these, the runs added for the analysis of the shells (methods run: r²SCAN) used 4.4 vCPU-minutes.", "Of these, the runs added for the analysis of the Fermi level (methods run: r²SCAN) used 4.4 vCPU-minutes.", "A calculation may also rest on runs that weren't added for it."]}}